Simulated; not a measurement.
{"formula": "Ti3WN4", "space_group": "Pm-3m", "property": "electric field gradients and quadrupole couplings", "method": {"name": "r²SCAN", "program": "dft", "known_error": "In our tests on 74 crystals, 83 quadrupole couplings of various elements lay typically 10% from the measured ones, and within 25% four times in five, though small ones can be far off."}, "notes": ["The gradients are for atoms at rest. Vzz is the tensor's principal value of largest size. A coupling is the size of eQVzz/h, for the isotope's tabulated quadrupole moment Q (Stone, IAEA, INDC(NDS)-0833, 2021). A site's number counts its element's sites in the structure's order.", "Spin–orbit coupling is left out, which can move the gradients at and beside W. In our tests it moved some heavy elements' by next to nothing, and Bi's in Bi₂Se₃ by over half."], "caution": "Some of these results are doubtful; see the notes after them.", "structure": {"cell": {"a": 4.253}, "sites": [["Ti", "3c", 0, 0.5, 0.5], ["W", "1a", 0, 0, 0], ["N", "1b", 0.5, 0.5, 0.5], ["N", "3d", 0.5, 0, 0]], "relaxed_in": "r²SCAN", "starting_structure": "an ordered model of a disordered alloy, made by putting other elements into a structure from the Materials Project or the Crystallography Open Database and relaxing it with the learned potential PET-OMat"}, "values": {"sites": {"Ti": {"Vzz_1e21_V_per_m2": -1.22, "asymmetry": 0.0, "isotope": "49Ti", "quadrupole_coupling_size_MHz": 7.29, "highest_NQR_line_MHz": 1.56}, "W": {"Vzz_1e21_V_per_m2": 0.0}, "N1": {"Vzz_1e21_V_per_m2": 0.0}, "N2": {"Vzz_1e21_V_per_m2": 1.17, "asymmetry": 0.0, "Vzz_axis": "along ⟨100⟩ (towards a neighbouring W)", "isotope": "14N", "quadrupole_coupling_size_MHz": 0.578, "highest_NQR_line_MHz": 0.433}}}, "ground_state": {"method": "r²SCAN", "program": "dft", "energy_above_hull_meV_per_atom": 138, "magnetic_order": "none"}, "notes_on_the_results": {"notes": ["By Löwdin's projections, N2's p orbital along the axis of Vzz holds 1.41 electrons, and the two across it 1.44 each on average. These counts move charge from anions to cations, so they compare only between sites with like neighbours, and to about 0.03 electron. In our tests an imbalance of under 0.2 electron followed the gradient poorly.", "At Ti, a coarser mesh of k-points may change the gradient by up to a quarter, or by 0.04 × 10²¹ V/m² where it is small."]}, "run_times": {"this_property": ["r²SCAN single point with electric field gradients, 2 runs (8 atoms): 8 s (2,916 k-points) and 12 s (5,324 k-points) on 4 vCPUs (AMD EPYC).", "r²SCAN single point (8 atoms, 1,024 k-points): 5 s on 4 vCPUs (AMD EPYC).", "Together these used 1.7 vCPU-minutes."]}}